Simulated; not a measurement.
{"formula": "LaZn2PN4", "space_group": "I-42m", "property": "dielectric response", "method": {"name": "r²SCAN perturbation theory, at 0 K", "program": "dft", "known_error": "In our tests against measurements, in r²SCAN, electronic permittivities of main-group and closed-shell compounds were typically 4% too high (65 crystals), and static ones under 20 were 4% off (85, mostly measured at room temperature)."}, "notes": ["The indices and the reflectance, at normal incidence, hold well below the gap and above the vibrations, and the polarisability is by Clausius and Mossotti's relation. A single permittivity is a mean over directions, and the single index and the reflectance follow from the mean electronic permittivity. The principal indices are listed lowest first, and the birefringence is their spread.", "Tensors have x along a and y in the plane of a and b, and a Born tensor is that of the atom at its site's listed position, with a row for each direction of the field.", "The listed frequencies are harmonic, at Γ and transverse, with each degenerate set given once. Stability away from Γ wasn't calculated.", "The static permittivity is for a cell that keeps its shape, so it leaves out any part from a piezoelectric strain.", "The remaining notes are on the crystal's structure and ground state.", "The gap in r²SCAN is typically 20 to 30% too narrow, by our tests."], "caution": "Some of these results are doubtful; see the notes after them.", "structure": {"cell": {"a": 5.23, "c": 6.98}, "sites": [["La", "2a", 0, 0, 0], ["Zn", "4d", 0, 0.5, 0.25], ["P", "2b", 0, 0, 0.5], ["N", "8i", 0.1849, 0.1849, 0.3655]], "relaxed_in": "r²SCAN", "starting_structure": "a calculated one from the Alexandria database"}, "values": {"static_permittivity": 16.7, "electronic_permittivity": 6.28, "ionic_permittivity": 10.5, "refractive_index": 2.51, "principal_refractive_indices": [2.434, 2.541, 2.541], "birefringence": 0.108, "reflectance_below_the_gap": 0.185, "electronic_polarisability_Å3_per_formula_unit": 14.5, "static_permittivity_tensor": [[16.1, 0, 0], [0, 16.1, 0], [0, 0, 18.0]], "electronic_permittivity_tensor": [[6.46, 0, 0], [0, 6.46, 0], [0, 0, 5.92]], "born_charges_e": [{"site": "La", "mean": 4.19, "tensor": [[4.26, 0, 0], [0, 4.26, 0], [0, 0, 4.05]]}, {"site": "Zn", "mean": 1.99, "tensor": [[2.2, 0.05, 0], [-0.05, 2.2, 0], [0, 0, 1.56]]}, {"site": "P", "mean": 3.71, "tensor": [[3.79, 0, 0], [0, 3.79, 0], [0, 0, 3.55]]}, {"site": "N", "mean": -2.97, "tensor": [[-3.11, -0.63, 0.22], [-0.63, -3.11, 0.22], [0.32, 0.32, -2.68]]}], "infrared_active_frequencies_cm-1": [158, 176, 207, 235, 286, 324, 580, 597, 843, 860], "permittivity_that_each_adds": [0.87, 0.52, 0.01, 2.54, 4.13, 0.1, 0.37, 0.92, 0.25, 0.75], "other_optical_frequencies_cm-1": [155, 445, 480, 557, 865], "highest_polar_longitudinal_frequency_cm-1": 954}, "ground_state": {"method": "r²SCAN", "program": "dft", "energy_above_hull_meV_per_atom": 0, "magnetic_order": "none"}, "notes_on_the_results": {"notes": ["The k-mesh may be coarse for the vibrations. It wasn't refined further, since a small error in their forces would change the static permittivity by under 4%.", "Of the 10.5 that the ions add to the mean permittivity, 4.13 comes from the vibration at 286 cm⁻¹ (kinetic energy 60% N, 20% P and 15% Zn), 2.54 from that at 235 cm⁻¹ (49% N, 32% Zn and 18% P) and 0.92 from that at 597 cm⁻¹ (69% N and 30% P). The lowest vibration that adds 0.1 or more is at 158 cm⁻¹ (60% La and 31% Zn), and adds 0.87. The polar vibrations' mean frequency, weighted by what each adds and taken over inverse squares, is 261 cm⁻¹.", "The lowest optical vibration's kinetic energy is 100% Zn, and the highest one's 100% N."]}, "run_times": {"this_property": ["r²SCAN DFPT Γ-point phonons, permittivity and Born charges with their ground state (8 atoms, 144 k-points, further k-points of its own for the field's response): 13 s on 16 vCPUs (AMD EPYC)."]}}